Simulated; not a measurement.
{"formula": "C8H18ClLiN2O4", "space_group": "Fdd2", "property": "relaxed structure and formation energy", "method": {"name": "r²SCAN+rVV10", "program": "dft", "known_error": "On molecular and organic crystals with hydrogen in our tests, none with a Hubbard U, it put 14 formation energies 0.1 eV per atom below their measured enthalpies, and made volumes 5% too small, on average. Its competing phases and elements may have used one too. Put on one zero, their energies agreed within 0.13 meV per atom in nine of ten, but about one magnetic run in fifty ended in another state."}, "notes": ["The hull is built from a list of measured and predicted phases of these elements, in the same method. Most of those were relaxed by a learned potential and then loosely by DFT, which in a few left the potential's cell as it was.", "The formation energy leaves out zero-point energy, which matters with so much hydrogen, and in our tests those of compounds rich in N–H bonds lay 0.06 to 0.19 eV per atom below their measured enthalpies.", "An organic compound can lie far above the hull and still keep, since its bonds change only over high barriers.", "The groups are judged by their atoms' distances, and leave out bonds to metals.", "A label such as C1 counts that element's sites, in the structure's order.", "Our list of phases has no other structure of this formula, so none was compared.", "The gap in r²SCAN+rVV10 is typically 20 to 30% too narrow, by our tests."], "structure": {"cell": {"a": 14.112, "b": 14.493, "c": 12.154}, "sites": [["Li", "8a", 0, 0, 0.0014], ["C", "16b", 0.0198, 0.1938, 0.3844], ["C", "16b", 0.079, 0.2506, 0.0362], ["C", "16b", 0.0931, 0.2317, 0.562], ["C", "16b", 0.1022, 0.1651, 0.1028], ["O", "16b", 0.0542, 0.0936, 0.0908], ["O", "16b", 0.0763, 0.4225, 0.4144], ["N", "16b", 0.0158, 0.2542, 0.4832], ["H", "16b", 0.008, 0.1229, 0.4112], ["H", "16b", 0.0358, 0.2842, 0.8279], ["H", "16b", 0.0297, 0.3224, 0.4576], ["H", "16b", 0.0892, 0.2014, 0.3468], ["H", "16b", 0.0838, 0.1605, 0.5886], ["H", "16b", 0.0823, 0.3134, 0.0856], ["H", "16b", 0.0888, 0.2788, 0.6315], ["H", "16b", 0.0897, 0.4912, 0.7695], ["H", "16b", 0.117, 0.0055, 0.7214], ["Cl", "8a", 0, 0, 0.5668]], "relaxed_in": "r²SCAN+rVV10", "before_relaxation": {"source": "a measured one from the Crystallography Open Database", "space_group": "Fdd2", "cell": {"a": 14.043, "b": 14.653, "c": 12.482}, "sites": [["Li", "8a", 0, 0, 0], ["C", "16b", 0.0161, 0.1954, 0.3873], ["C", "16b", 0.082, 0.2492, 0.0362], ["C", "16b", 0.0914, 0.2321, 0.5606], ["C", "16b", 0.1038, 0.164, 0.1015], ["O", "16b", 0.0572, 0.0933, 0.0854], ["O", "16b", 0.0779, 0.4219, 0.4161], ["N", "16b", 0.0133, 0.2551, 0.4841], ["H", "16b", 0.0043, 0.132, 0.4084], ["H", "16b", 0.033, 0.2849, 0.8365], ["H", "16b", 0.0338, 0.317, 0.4692], ["H", "16b", 0.0789, 0.1999, 0.3534], ["H", "16b", 0.0852, 0.1682, 0.583], ["H", "16b", 0.0845, 0.3032, 0.0837], ["H", "16b", 0.0871, 0.2718, 0.6235], ["H", "16b", 0.0969, 0.4909, 0.7755], ["H", "16b", 0.1186, 0.0067, 0.7304], ["Cl", "8a", 0, 0, 0.5649]]}}, "values": {"formation_energy_eV_per_atom": -0.519, "energy_above_hull_meV_per_atom": 123, "cohesive_energy_eV_per_atom": 4.27, "band_gap_eV": 5.13, "gap_is_direct": true, "least_direct_gap_eV": 5.13, "density_g_per_cm3": 1.33, "volume_Å3_per_atom": 9.14, "magnetic_order": "none", "covalent_groups_of_non_metals_per_formula_unit": {"C4H9NO2": 2}, "dimensions_of_bonding": 3, "is_polar": true, "nearest_neighbours_Å": {"N–H": 1.05, "C–H": 1.09, "C–O": 1.25, "Li–O": 1.88, "H–Cl": 2.5}, "neighbours": {"Li": "4 O (2 at 1.88 and 2 at 1.90 Å) [LiO₄ tetrahedron, angles 97 to 121°]", "C1 and C3": "3 H at 1.09 Å and 1 N at 1.49 Å", "C2": "2 H at 1.09 and 1.10 Å (108° apart), 1 N at 1.49 Å and 1 C at 1.52 Å (N–C–C 113°)", "C4": "2 O at 1.25 and 1.26 Å (125° apart) and 1 C at 1.52 Å", "O1 and O2": "1 C at 1.25 to 1.26 Å and 1 Li at 1.88 to 1.90 Å", "N": "1 H at 1.05 Å and 3 C at 1.49 Å", "H1, H2, H4, H5, H6, H7, H8 and H9": "1 C at 1.09 to 1.10 Å", "H3": "1 N at 1.05 Å, facing 1 O at 1.68 Å (N–H···O 167°)", "Cl": "2 H at 2.50 Å (83° apart)"}, "lowest_mixture_of_other_formulas": [{"formula": "CH4", "space_group": "I-43m", "share_of_atoms": 0.221, "formation_energy_eV_per_atom": -0.258, "structure_is_from": "the Materials Project"}, {"formula": "NH3·H2O", "space_group": "Pbca", "share_of_atoms": 0.206, "formation_energy_eV_per_atom": -0.675}, {"formula": "NH4Cl", "space_group": "P-43m", "share_of_atoms": 0.176, "formation_energy_eV_per_atom": -0.706, "structure_is_from": "the Materials Project"}, {"formula": "C", "share_of_atoms": 0.176}, {"formula": "H2O", "space_group": "R-3", "share_of_atoms": 0.132, "formation_energy_eV_per_atom": -1.067, "structure_is_from": "the Materials Project"}, {"formula": "Li2CO3", "space_group": "C2/c", "share_of_atoms": 0.088, "formation_energy_eV_per_atom": -2.05, "structure_is_from": "the Materials Project"}], "energy_above_that_mixture_meV_per_atom": 123}, "measured": ["Measured at 100 K: a = 14.043 Å, b = 14.653 Å and c = 12.482 Å (Journal of the American Chemical Society, 2011; COD 4106287). The relaxed volume is 3.2% smaller. In the measured cell, the relaxed fractional coordinates put every atom but H within 0.08 Å of its measured place, and every H within 0.18 Å. A measured place of H is often rough, above all where it was found with X-rays, which hardly see H and put it too near the atom that it is bonded to."], "notes_on_the_results": {"notes": ["DFT reaches this structure both by itself and after a learned potential has taken the relaxation's first steps. No distortion of lower symmetry was looked for, except any that an order of spins or orbitals brings, so the crystal may be unstable against one.", "The formation energy is relative to bcc Li, graphite, O₂ molecules, N₂ molecules, H₂ molecules and Cl₂ molecules.", "No moments survive from a start with parallel spins.", "The band gap is direct, at Γ. The valence bands are as high at a point near k = (0, 0.4, 0), to within 0.01 eV. Here k is in the reciprocal axes of the conventional cell."]}, "run_times": {"relaxation_and_ground_state": ["The learned potential PET-MAD, first guess at the structure, which DFT may not use (68 atoms): 22 s on 4 vCPUs (Intel Xeon).", "r²SCAN+rVV10 single point, 2 runs (68 atoms, 16 k-points, spin-polarised): 16 to 19 s each on 16 vCPUs (AMD EPYC).", "r²SCAN+rVV10 relaxation, 4 runs (68 atoms): from 22 s (16 k-points, 7 steps) to 39 s (16 k-points, 11 steps) on 16 vCPUs (AMD EPYC), summing to 1.8 min.", "r²SCAN+rVV10 single point with band energies, 2 runs (68 atoms, 16 k-points): 18 s (bands at 12 k-points) and 32 s (bands at 49 k-points) on 16 vCPUs (AMD EPYC).", "Together these used 53 vCPU-minutes."]}}